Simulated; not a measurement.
{"formula": "Tl3Mg2NpSe6", "space_group": "C2/m", "property": "Bader charges", "method": {"name": "r²SCAN+rVV10, with Bader's analysis of the density", "program": "our DFT code", "known_error": "In our tests on over 100 crystals, our DFT code's and VASP's mean charges of an element differed by 0.01 e in the median, and by about 0.3 e at most, in perchlorates, where our DFT code's match a calculation with all the electrons."}, "notes": ["Sites are numbered by element in the order of the structure's list, and are given only where an element's atoms differ by 0.05 e or more.", "A Bader charge is not an oxidation state: in a salt it's usually smaller, and in an alloy it also counts how the atoms share the space.", "Our own script averages the atoms' charges, and gives any maximum of the density on a bond between two like atoms of a non-metal or metalloid to those atoms.", "The values leave out spin–orbit coupling.", "The remaining notes are on the crystal's structure and ground state.", "A partly filled 5f shell has several states in r²SCAN, and a calculation can end in one that is up to 0.1 eV per atom above the lowest, with another gap and another ranking of the magnetic orders.", "The ground state's moments on neptunium are the spins alone, without the orbital moments that spin–orbit coupling brings. The real moments on neptunium, and their order, may be quite different, or they may vanish.", "r²SCAN puts the filled 5f levels of neptunium too high and the empty ones too low, so the real gap may be much wider than r²SCAN's. The ground state leaves out spin–orbit coupling, which may narrow or close its gap.", "r²SCAN+rVV10 can choose the wrong magnetic order, or give one to a crystal that really has none."], "values": {"mean_charges_e": {"Tl": 0.56, "Mg": 1.68, "Np": 1.87, "Se": -1.15}, "charges_of_unlike_sites_e": {"Se1": -1.19, "Se2": -1.13}, "mean_basin_volumes_Å3": {"Tl": 29.1, "Mg": 6.3, "Np": 19.5, "Se": 32.8}}, "structure": {"cell": {"a": 6.953, "b": 11.942, "c": 7.978, "beta": 107.17}, "sites": [["Tl", "2a", 0, 0, 0], ["Tl", "4g", 0, 0.3333, 0], ["Mg", "4h", 0, 0.164, 0.5], ["Np", "2d", 0, 0.5, 0.5], ["Se", "4i", 0.2341, 0, 0.7044], ["Se", "8j", 0.2315, 0.3335, 0.6992]], "relaxed_in": "r²SCAN+rVV10", "starting_structure": "a calculated one from the Alexandria database"}, "ground_state": {"method": "r²SCAN+rVV10", "program": "our DFT code", "energy_above_hull_meV_per_atom": 53, "magnetic_order": "antiferromagnetic", "kind_of_order_is_decided_in_this_method": false}, "run_times": {"this_property": ["Our DFT code, r²SCAN+rVV10 single point with Bader charges (24 atoms, 147 k-points, spin-polarised): 3.1 min on 16 vCPUs (Intel Xeon)."]}}